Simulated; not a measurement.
{"formula": "Ba2Mg2As2O", "space_group": "C2/m", "property": "large polarons", "method": {"name": "r²SCAN, by Fröhlich's model and Feynman's solution of it, from the band masses, the Born charges and the vibrations at Γ", "program": "dft", "known_error": "In our tests on six simple semiconductors and halides, the electrons' coupling lay within 20% of the value that follows from measurements in five (listed by Devreese, arXiv:cond-mat/0004497) and was half of it in CuCl (whose measured phonon we took from memory), and holes, edges of d or f bands and compounds of Pb, Bi or Po weren't tested."}, "notes": ["Spin–orbit coupling is left out. Where an edge is made of the levels of As, other than s levels, it can change that carrier's mass severalfold, and the other values change with the mass.", "Masses are in electron masses, at the polar phonons' energy from each band edge, and α is the Fröhlich coupling. The model leaves out short-range forces, which can trap a carrier whatever its α.", "Here k is in the reciprocal vectors of the cell that is given.", "The remaining notes are on the crystal's structure and ground state.", "The gap in r²SCAN is typically 20 to 30% too narrow, by our tests."], "caution": "Some of these results are doubtful; see the notes after them.", "values": {"electron_frohlich_coupling": 1.44, "electron_polaron_binding_meV": 37, "electron_polaron_mass_m_e": 0.51, "hole_frohlich_coupling": null, "hole_polaron_binding_meV": null, "hole_polaron_mass_m_e": null, "mean_longitudinal_polar_phonon_meV": 25}, "structure": {"cell": {"a": 12.26, "b": 4.296, "c": 7.592, "beta": 122.08}, "sites": [["Ba", "4i", 0.4502, 0, 0.698], ["Mg", "4i", 0.181, 0, 0.0736], ["As", "4i", 0.189, 0, 0.723], ["O", "2a", 0, 0, 0]], "relaxed_in": "r²SCAN", "starting_structure": "a calculated one from the Open Quantum Materials Database"}, "ground_state": {"method": "r²SCAN", "program": "dft", "energy_above_hull_meV_per_atom": 56, "magnetic_order": "none"}, "notes_on_the_results": {"notes": ["ε∞ is 7.05 and ε₀ is 21.7, and 1/ε∞ − 1/ε₀, as a mean over directions, is 0.0946. The longitudinal polar modes that screen most lie between 16 and 43 meV.", "Electrons, at the zone-boundary point k = (1, 0, 0): the conductivity mass is 0.38, and α uses ⟨√m⟩² = 0.41. Summed over the polar modes, α is 1.44, and with a mean phonon of 25 meV the length √(ħ/2mω) is 19.2 Å. The polaron is bound by 37.2 meV, and its mass is 0.51. With the band's anisotropy, the coupling is taken to add to the polaron's mass as α = 1.60 would in a round band.", "Holes, at Γ: the conductivity mass is 0.71, and α uses ⟨√m⟩² = 0.92. Summed over the polar modes, α is 2.17, and with a mean phonon of 26 meV the length √(ħ/2mω) is 12.8 Å. The polaron is bound by 57.0 meV, and its mass is 1.4. With the band's anisotropy, the coupling is taken to add to the polaron's mass as α = 3.08 would in a round band. By direction and band, the masses run from about 0.28 to 3.0 or more, so one mass stands for them only roughly. None of these numbers for the holes counts as a value, since in r²SCAN another valley at a point near k = (0.91, 0, −0.15), or a flat stretch of the band, lies within 0.05 eV of their edge, and the model leaves that out."]}, "run_times": {"this_property": ["r²SCAN DFPT Γ-point phonons, permittivity and Born charges with their ground state (7 atoms, 108 k-points, further k-points of its own for the field's response): 47 s on 16 vCPUs (Intel Xeon).", "r²SCAN single point with band energies, 4 runs (7 atoms, 60 k-points): from 7 s (bands at 11 k-points) to 10 s (bands at 105 k-points) on 4 vCPUs, summing to 34 s.", "Together these used 15 vCPU-minutes."]}}